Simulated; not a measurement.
{"formula": "Hf3ZrC2Se2", "space_group": "P3m1", "property": "plasma frequency and Fermi velocity", "method": {"name": "r²SCAN", "program": "The DFT code and BoltzTraP2 26.3.1", "known_error": "In our tests on 28 metals, its plasma frequencies missed the measured ones by 13% in the median and were mostly too high, most of all in the magnets Fe and FeSn, at 1.7 and 2.6 times the measured."}, "notes": ["BoltzTraP2 interpolated the bands from 1293 irreducible k-points. The sums over the Fermi surface are at 300 K, without spin–orbit coupling. The plasma frequency is Drude's, unscreened. All electrons are taken to have one mean free path λ, which isn't calculated. Correlations that make electrons heavier are left out."], "values": {"plasma_frequency_eV": 3.08, "rms_fermi_velocity_1e5_m_per_s": 6.01, "resistivity_times_mean_free_path_1e-16_ohm_m2": 33.6, "lowest_plasma_frequency_eV": 2.42, "highest_plasma_frequency_eV": 3.36, "resistivity_times_mean_free_path_along_best_axis_1e-16_ohm_m2": 27.8, "resistivity_times_mean_free_path_along_worst_axis_1e-16_ohm_m2": 57.4}, "structure": {"cell": {"a": 3.446, "c": 12.454}, "sites": [["Hf", "1a", 0, 0, 0], ["Hf", "1a", 0, 0, 0.3095], ["Hf", "1b", "1/3", "2/3", 0.4981], ["Zr", "1b", "1/3", "2/3", 0.8092], ["C", "1c", "2/3", "1/3", 0.4035], ["C", "1c", "2/3", "1/3", 0.9089], ["Se", "1a", 0, 0, 0.6513], ["Se", "1b", "1/3", "2/3", 0.1551]], "relaxed_in": "r²SCAN", "starting_structure": "a calculated one from the Open Quantum Materials Database"}, "ground_state": {"method": "r²SCAN", "program": "dft", "energy_above_hull_meV_per_atom": 0, "magnetic_order": "none"}, "notes_on_the_results": {"notes": ["The plasma frequency is 3.36 eV in the ab plane and 2.42 along c, with a root mean square of 3.08. On their own k-mesh, these sums have 0.16 states per eV and atom at the Fermi level.", "The resistivity times λ is 27.8 × 10⁻¹⁶ Ω m² in the ab plane and 57.4 along c, with a harmonic mean of 33.6."]}, "run_times": {"this_property": ["r²SCAN single point with band energies (8 atoms, 450 k-points, bands at 88 k-points): 33 s on 4 vCPUs (AMD EPYC).", "r²SCAN single point with band energies, 6 runs (8 atoms, 450 k-points): from 12 s (bands at 182 k-points) to 49 s (bands at 1,293 k-points) on 16 vCPUs (AMD EPYC), summing to 2.3 min.", "BoltzTraP2, band interpolation and Boltzmann transport, 4 runs (8 atoms, 5 bands): from 6 s (182 irreducible k-points) to 17 s (1,293 irreducible k-points) on 4 vCPUs (AMD EPYC), summing to 38 s.", "Together these used 42 vCPU-minutes."]}}